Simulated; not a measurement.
{"formula": "Ca6Al7", "space_group": "R-3m", "property": "electric field gradients and quadrupole couplings", "method": {"name": "r²SCAN", "program": "dft", "known_error": "In our tests on 74 crystals, 83 quadrupole couplings of various elements lay typically 10% from the measured ones, and within 25% four times in five, though small ones can be far off."}, "notes": ["The gradients are for atoms at rest. Vzz is the tensor's principal value of largest size. A coupling is the size of eQVzz/h, for the isotope's tabulated quadrupole moment Q (Stone, IAEA, INDC(NDS)-0833, 2021). A site's number counts its element's sites in the structure's order."], "caution": "Some of these results are doubtful; see the notes after them.", "values": {"sites": {"Ca1": {"Vzz_1e21_V_per_m2": -1.73, "asymmetry": 0.0, "isotope": "43Ca", "quadrupole_coupling_size_MHz": 1.71, "highest_NQR_line_MHz": 0.366}, "Ca2": {"Vzz_1e21_V_per_m2": 0.44, "asymmetry": 0.0, "isotope": "43Ca", "quadrupole_coupling_size_MHz": 0.438, "highest_NQR_line_MHz": 0.094}, "Ca3": {"Vzz_1e21_V_per_m2": 1.47, "asymmetry": 0.0, "isotope": "43Ca", "quadrupole_coupling_size_MHz": 1.45, "highest_NQR_line_MHz": 0.311}, "Al1": {"Vzz_1e21_V_per_m2": 0.46, "asymmetry": 0.0, "Vzz_axis": "along c", "isotope": "27Al", "quadrupole_coupling_size_MHz": 1.62, "highest_NQR_line_MHz": 0.487}, "Al2": {"Vzz_1e21_V_per_m2": 1.2, "asymmetry": 0.3, "Vzz_axis": "at 31° to its shortest bond (to Al)", "isotope": "27Al", "quadrupole_coupling_size_MHz": 4.26, "highest_NQR_line_MHz": 1.26}}}, "structure": {"cell": {"a": 5.809, "c": 32.613}, "sites": [["Ca", "6c", 0, 0, 0.1625], ["Ca", "6c", 0, 0, 0.3485], ["Ca", "6c", 0, 0, 0.4461], ["Al", "3a", 0, 0, 0], ["Al", "18h", 0.1674, 0.8326, 0.9288]], "relaxed_in": "r²SCAN", "starting_structure": "a calculated one from the Alexandria database"}, "ground_state": {"method": "r²SCAN", "program": "dft", "energy_above_hull_meV_per_atom": 94, "magnetic_order": "none"}, "notes_on_the_results": {"notes": ["By Löwdin's projections, Al1's p orbital along the axis of Vzz holds 0.67 electrons, and the two across it 0.82 each on average; Al2's p orbital along the axis of Vzz holds 0.66 electrons, and the two across it 0.85 each on average. These counts move charge from anions to cations, so they compare only between sites with like neighbours, and to about 0.03 electron. In our tests an imbalance of under 0.2 electron followed the gradient poorly.", "At Ca1, Ca2 and Ca3, a coarser mesh of k-points may change the gradient by up to a quarter, or by 0.04 × 10²¹ V/m² where it is small."]}, "run_times": {"this_property": ["r²SCAN single point with electric field gradients (13 atoms, 722 k-points): 11 s on 16 vCPUs (AMD EPYC).", "r²SCAN single point with electric field gradients (13 atoms, 338 k-points): 16 s on 4 vCPUs (Intel Xeon).", "r²SCAN single point (13 atoms, 338 k-points): 23 s on 4 vCPUs (Intel Xeon).", "Together these used 5.5 vCPU-minutes."]}}